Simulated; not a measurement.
{"formula": "SrRuZnGa2", "space_group": "P4/mmm", "property": "relaxed structure and formation energy", "method": {"name": "r²SCAN", "program": "dft", "known_error": "On alloys and other crystals with few anions or none in our tests, it missed measured formation enthalpies by 0.05 eV per atom and volumes by 1.5% on average. Its competing phases and elements may have used any of our builds. Put on one zero, their energies agreed within 0.13 meV per atom in nine of ten, but about one magnetic run in fifty ended in another state."}, "notes": ["A learned potential took the relaxation's first steps, and DFT finished it. No distortion of lower symmetry was looked for, except any that an order of spins or orbitals brings, so the crystal may be unstable against one.", "The hull is built from a list of measured and predicted phases of these elements, in the same method. Most of those were relaxed by a learned potential and then loosely by DFT, which in a few left the potential's cell as it was.", "In our tests the cohesive energies of 22 transition metals missed by 0.4 eV per atom on average, and a compound carries its elements' errors in proportion.", "The states at the Fermi level are averaged over about 0.1 eV.", "Our list of phases has no other structure of this formula, so none was compared."], "values": {"formation_energy_eV_per_atom": -0.411, "energy_above_hull_meV_per_atom": 0, "cohesive_energy_eV_per_atom": 3.46, "band_gap_eV": 0.0, "states_at_fermi_level_per_eV_per_atom": 0.29, "unenhanced_sommerfeld_coefficient_mJ_per_K2_per_mol_of_atoms": 0.69, "density_g_per_cm3": 5.95, "volume_Å3_per_atom": 21.96, "magnetic_order": "none", "dimensions_of_bonding": 3, "is_polar": false, "nearest_neighbours_Å": {"Ru–Ga": 2.37, "Ru–Zn": 2.44, "Sr–Zn": 3.36}, "neighbours": {"Sr": "4 Zn at 3.36 Å and 8 Ga at 3.40 Å [cuboctahedron]", "Ru": "4 Ga at 2.37 Å and 2 Zn at 2.44 Å", "Zn": "2 Ru at 2.44 Å (180° apart) and 4 Sr at 3.36 Å", "Ga": "2 Ru at 2.37 Å (180° apart), 4 Ga at 3.36 Å, 4 Sr at 3.40 Å and 4 Zn at 3.40 Å"}, "lowest_mixture_of_other_formulas": [{"formula": "SrRu2Ga3", "space_group": "Cmcm", "share_of_atoms": 0.48, "formation_energy_eV_per_atom": -0.425, "structure_is_from": "OQMD"}, {"formula": "SrGa2", "space_group": "P6/mmm", "share_of_atoms": 0.24, "formation_energy_eV_per_atom": -0.602, "structure_is_from": "the Materials Project"}, {"formula": "SrZn5", "space_group": "Pnma", "share_of_atoms": 0.24, "formation_energy_eV_per_atom": -0.26, "structure_is_from": "the Materials Project"}, {"formula": "Ru", "share_of_atoms": 0.04}], "energy_above_that_mixture_meV_per_atom": 0}, "structure": {"cell": {"a": 4.748, "c": 4.871}, "sites": [["Sr", "1a", 0, 0, 0], ["Ru", "1d", 0.5, 0.5, 0.5], ["Zn", "1c", 0.5, 0.5, 0], ["Ga", "2e", 0, 0.5, 0.5]], "relaxed_in": "r²SCAN", "before_relaxation": {"source": "a calculated one from the Alexandria database", "space_group": "P4/mmm", "cell": {"a": 4.793, "c": 4.918}, "sites": [["Sr", "1a", 0, 0, 0], ["Ru", "1d", 0.5, 0.5, 0.5], ["Zn", "1c", 0.5, 0.5, 0], ["Ga", "2e", 0, 0.5, 0.5]]}}, "notes_on_the_results": {"notes": ["The formation energy is relative to fcc Sr (ferromagnetic in r²SCAN, unlike the real metal; the moments lower that metal by about 8 meV per Sr atom), hcp Ru, hcp Zn and α-Ga.", "The relaxed crystal is itself among the listed phases, one from Alexandria.", "No lower state came from starting with parallel or opposed spins.", "It has no gap, as the valence and conduction bands overlap, by at least 0.58 eV."]}, "run_times": {"relaxation_and_ground_state": ["The learned potential PET-MAD, first guess at the structure, which DFT may not use (5 atoms): 11 s on 4 vCPUs (AMD EPYC).", "r²SCAN single point, 10 runs: from 5 s (5 atoms, 288 k-points, light settings) to 15 s (10 atoms, 144 k-points, spin-polarised, light settings) on 4 vCPUs (AMD EPYC), summing to 1.7 min.", "r²SCAN relaxation (5 atoms, 320 k-points, 5 steps): 10 s on 4 vCPUs (AMD EPYC).", "r²SCAN single point with band energies, 3 runs (5 atoms, 392 k-points): from 7 s (bands at 42 k-points) to 13 s (bands at 193 k-points) on 4 vCPUs (AMD EPYC), summing to 27 s.", "r²SCAN single point with band energies (5 atoms, 392 k-points, bands at 596 k-points): 8 s on 16 vCPUs (AMD EPYC).", "Together these used 12 vCPU-minutes."]}}